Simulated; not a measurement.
{"formula": "MnO2", "space_group": "P4_2/mnm", "property": "relaxed structure and formation energy", "method": {"name": "r²SCAN+U (U = 1.7 eV on Mn)", "program": "dft", "known_error": "On oxides and halides with a U in our tests, it missed measured formation enthalpies by 0.03 eV per atom and volumes by 1% on average. Its competing phases and elements may have used one too. Put on one zero, their energies agreed within 0.13 meV per atom in nine of ten, but about one magnetic run in fifty ended in another state."}, "notes": ["A learned potential took the relaxation's first steps, and DFT finished it. No distortion of lower symmetry was looked for, except any that an order of spins or orbitals brings, so the crystal may be unstable against one.", "The hull is built from a list of measured and predicted phases of these elements, in the same method. Most of those were relaxed by a learned potential and then loosely by DFT, which in a few left the potential's cell as it was.", "The energies of the metals with a U, and of O₂, F₂ and Cl₂, each have a shift that is fitted to measured formation enthalpies.", "The formation energy is relative to Mn's fitted energy and O₂'s fitted energy.", "In our tests on oxides, the gap in r²SCAN with a U missed measured ones by 0.5 eV on average, and was about as often too wide as too narrow.", "r²SCAN+U can choose the wrong magnetic order, or give one to a crystal that really has none."], "values": {"formation_energy_eV_per_atom": -1.836, "energy_above_hull_meV_per_atom": 0, "band_gap_eV": 0.72, "gap_is_direct": true, "least_direct_gap_eV": 0.72, "density_g_per_cm3": 5.21, "volume_Å3_per_atom": 9.24, "magnetic_order": "antiferromagnetic", "kind_of_order_is_decided_in_this_method": true, "net_moment_μB_per_formula_unit": 0.0, "dimensions_of_bonding": 3, "is_polar": false, "nearest_neighbours_Å": {"Mn–O": 1.88}, "neighbours": {"Mn": "6 O (4 at 1.88 and 2 at 1.89 Å) [MnO₆ octahedron, angles 80 to 100°]", "O": "3 Mn (2 at 1.88 and 1 at 1.89 Å)"}, "shortest_distances_of_other_pairs_Å": {"Mn–Mn": 2.88}, "lowest_mixture_of_other_formulas": [{"formula": "Mn7O13", "space_group": "P-1", "share_of_atoms": 0.952, "formation_energy_eV_per_atom": -1.853, "structure_is_by_analogy": true}, {"formula": "O2", "share_of_atoms": 0.048}], "energy_above_that_mixture_meV_per_atom": -71}, "measured": ["Measured at an unlisted temperature: a = 4.396 Å and c = 2.871 Å (Ohama and Hamaguchi, Journal of the Physical Society of Japan, 1971; COD 1514234). The relaxed volume is 0.1% smaller. In the measured cell, the relaxed fractional coordinates put every atom within 0.02 Å of its measured place.", "The measured enthalpy of formation is −1.801 eV per atom, at 298 K, from a solid-state cell's emf, taken here to be of the form with space group P4_2/mnm (Jacob et al., High Temperature Materials and Processes, 2011).", "The measured magnetic order is antiferromagnetic, in a screw-type helix, at low temperature (quoted by Mahajan et al., arXiv:2106.00520, 2021).", "The measured ordered moment of its Mn atoms is 2.34 μB (quoted by Okabe et al., arXiv:2401.02109, 2024).", "The measured Néel temperature is 92.7 K, by muon spin rotation, on a polycrystal (Okabe et al., arXiv:2401.02109, 2024).", "The measured heat capacity is 18.26 J/(K·mol of atoms), at 298 K, by adiabatic calorimetry (assessed by Jacob et al., High Temperature Materials and Processes, 2011).", "The measured standard entropy is 17.58 J/(K·mol of atoms), at 298.15 K, by adiabatic calorimetry (Robie and Hemingway, Journal of Chemical Thermodynamics, 1985).", "A measured enthalpy of formation is usually for about 298 K, and from the elements in their standard states. It includes zero-point motion and the heat that the compound and its elements take up from 0 K, which a calculated formation energy leaves out.", "A real order can be non-collinear, or repeat over a longer distance than any of the few arrangements that are calculated.", "An ordered moment that is measured by neutrons includes the orbital part, and in an antiferromagnet is lowered by zero-point fluctuations of the spins, while a calculated one is the spin within a sphere.", "Measured: band gap 0.26 eV (β).", "Measured: band gap 0.25 eV (pyrolusite).", "Measured: band gap 0.26 eV (powder).", "Measured: density 5 g/cm³ (pyrolusite (beta, rutile type), approximate value).", "Measured: density 5.08 g/cm³ (tetragonal, 298 K).", "Measured: formation enthalpy -520 kJ/mol (β, 298.15 K).", "Measured: formation enthalpy -520 kJ/mol (pyrolusite, 298 K).", "Measured: volume 9.24 Å³/atom (diffraction).", "Measured: volume 9.21 Å³/atom (diffraction)."], "structure": {"cell": {"a": 4.387, "c": 2.88}, "sites": [["Mn", "2a", 0, 0, 0], ["O", "4f", 0.3052, 0.3052, 0]], "relaxed_in": "r²SCAN+U (U = 1.7 eV on Mn)", "before_relaxation": {"source": "a measured one from the Crystallography Open Database", "space_group": "P4_2/mnm", "cell": {"a": 4.396, "c": 2.871}, "sites": [["Mn", "2a", 0, 0, 0], ["O", "4f", 0.302, 0.302, 0]]}}, "notes_on_the_results": {"notes": ["Through its 6 O, Mn shares edges with 2 Mn, and corners with 8 Mn (Mn–O–Mn 130°).", "Another structure of this formula, one from the Materials Project in space group Pnnm, is level with the crystal, and has nearly the same volume.", "The relaxed crystal is itself among the listed phases, one from the Materials Project, and the Materials Project or the COD lists a sample in its space group.", "Occupations of the d shells' natural orbitals, out of 1 for each spin, with U = 1.7 eV on Mn: Mn, majority 0.99 × 3, 0.46 × 2 and minority 0.33, 0.32, 0.17, 0.15, 0.09.", "The band gap is direct, at Γ."]}, "run_times": {"relaxation_and_ground_state": ["r²SCAN+U single point, 25 runs: from 5 s (6 atoms, 144 k-points, spin-polarised) to 29 s (6 atoms, 1,536 k-points, spin-polarised) on 4 vCPUs, summing to 4.8 min.", "r²SCAN+U single point, 3 runs (spin-polarised): from 8 s (12 atoms, 256 k-points, light settings) to 24 s (24 atoms, 128 k-points, light settings) on 16 vCPUs, summing to 51 s.", "r²SCAN+U search for the lowest filling of the orbitals (6 atoms, 54 k-points, spin-polarised, light settings): 7 s on 4 vCPUs (Intel Xeon).", "r²SCAN+U relaxation, 3 runs (spin-polarised): from 13 s (6 atoms, 320 k-points, 5 steps) to 19 s (12 atoms, 5×5×5 k-mesh, 6 steps) on 4 vCPUs (Intel Xeon), summing to 48 s.", "r²SCAN+U relaxation (24 atoms, 105 k-points, spin-polarised, 5 steps): 43 s on 16 vCPUs (Intel Xeon).", "r²SCAN+U single point with band energies (6 atoms, 1,024 k-points, bands at 347 k-points, spin-polarised): 26 s on 16 vCPUs (Intel Xeon).", "r²SCAN+U single point with band energies (6 atoms, 1,024 k-points, bands at 17 k-points, spin-polarised): 17 s on 4 vCPUs (Intel Xeon).", "Together these used 56 vCPU-minutes."]}}